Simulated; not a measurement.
{"formula": "Sr2RuH6", "space_group": "Fm-3m", "property": "Seebeck coefficient against doping and temperature", "of": {"carriers": "holes"}, "method": {"name": "Boltzmann equation at a constant relaxation time, on r²SCAN's bands with spin–orbit coupling", "program": "The DFT code and BoltzTraP2 26.3.1", "known_error": "In our only tests with gaps over 1 eV in r²SCAN, on three oxides and TiCoSb, whose gaps reach 2.2 eV, it fell short of all 14 measured coefficients, typically by a third."}, "notes": ["BoltzTraP2 interpolated the bands from 66 k-points that symmetry leaves distinct, and misses further points near the edges by about 1 meV.", "Each mass is that of one parabolic band with as many holes and the same conductivity or Seebeck coefficient.", "While one sign of carrier conducts, the coefficient depends on how the relaxation time changes with energy, and not on its length. The second set of values has scattering in proportion to the density of states, which in doped crystals missed measurements by more, nearly always falling short, and sometimes had the wrong sign.", "Doping only moves the Fermi level in the static crystal's bands, which is crude at 10²¹ per cm³. Phonon drag and polarons are left out, and whether the crystal can be so doped or so heated isn't calculated.", "The remaining notes are on the crystal's structure and ground state.", "The gap in r²SCAN is typically 20 to 30% too narrow, by our tests."], "caution": "Some of these results are doubtful; see the notes after them.", "structure": {"cell": {"a": 7.591}, "sites": [["Sr", "8c", 0.25, 0.25, 0.25], ["Ru", "4a", 0, 0, 0], ["H", "24e", 0.2261, 0, 0]], "relaxed_in": "r²SCAN", "starting_structure": "a measured one from the Crystallography Open Database"}, "values": {"net_doping_per_cm3": [1e+18, 1e+19, 1e+20, 1e+21], "seebeck_coefficient_microvolt_per_K": {"300 K": [801, 603, 405, 211], "600 K": [908, 710, 512, 317], "900 K": [971, 773, 575, 378]}, "seebeck_coefficient_with_scattering_by_density_of_states_microvolt_per_K": {"300 K": [727, 529, 332, 142], "600 K": [881, 684, 486, 297], "900 K": [1004, 805, 608, 415]}, "conductivity_over_relaxation_time_1e18_per_ohm_m_s": {"300 K": [0.00089, 0.0089, 0.088, 0.78], "600 K": [0.00048, 0.0048, 0.048, 0.46], "900 K": [0.00043, 0.0043, 0.043, 0.42]}, "fermi_level_below_the_valence_band_top_eV": {"300 K": [-0.19, -0.13, -0.07, -0.01], "600 K": [-0.44, -0.32, -0.2, -0.08], "900 K": [-0.71, -0.53, -0.35, -0.17]}, "conductivity_mass_in_electron_masses": {"300 K": [31, 32, 32, 36], "600 K": [59, 59, 59, 62], "900 K": [66, 66, 66, 67]}, "seebeck_mass_in_electron_masses": {"300 K": [11, 11, 11, 11], "600 K": [12, 12, 12, 13], "900 K": [13, 13, 13, 14]}, "highest_power_factor_over_relaxation_time_1e10_W_per_m_K2_s": {"300 K": 3.5, "600 K": 4.6, "900 K": 6.0}, "doping_at_that_power_factor_per_cm3": {"300 K": 1e+21, "600 K": 1e+21, "900 K": 1e+21}, "seebeck_coefficient_at_that_power_factor_microvolt_per_K": {"300 K": 211, "600 K": 317, "900 K": 378}, "gap_of_these_bands_eV": 2.49}, "ground_state": {"method": "r²SCAN", "program": "dft", "energy_above_hull_meV_per_atom": 0, "magnetic_order": "none"}, "notes_on_the_results": {"notes": ["The holes are so heavy that they may hop rather than move in bands, which the calculation assumes.", "The bands have a gap of 2.49 eV, against a gap of 2.57 eV without spin–orbit coupling.", "Within 0.3 eV of their top, the valence bands have maxima at Γ (one valley) and at Γ (one valley, shared by 2 bands, 0.13 eV lower).", "The highest power factor is sought among the dopings of 10¹⁷ to 10²¹ per cm³ that give the coefficient the carriers' own sign, and leave the Fermi level within 0.5 eV of the gap. At 300, 600 and 900 K it is still rising at one of those limits."]}, "run_times": {"this_property": ["r²SCAN+SOC single point with band energies, 2 runs (9 atoms, 5×5×5 k-mesh): 7 s (bands at 16 k-points) and 10 s (bands at 20 k-points) on 4 vCPUs.", "r²SCAN+SOC single point with band energies (9 atoms, 5×5×5 k-mesh, bands at 70 k-points): 8 s on 16 vCPUs (AMD EPYC).", "BoltzTraP2, band interpolation and Boltzmann transport (9 atoms, 4 bands, 66 irreducible k-points): 7 s on 4 vCPUs (AMD EPYC).", "BoltzTraP2, band interpolation and search for valleys (9 atoms, 4 bands, 66 irreducible k-points): 4 s on 4 vCPUs (AMD EPYC).", "Together these used 4.0 vCPU-minutes."]}}